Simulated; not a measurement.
{"formula": "CsCeCl4", "space_group": "Cmcm", "property": "band gap", "method": {"name": "HSE06, without phonons or spin–orbit coupling", "program": "dft", "known_error": "We have no test on such magnets, and in our tests on 44 magnetic insulators of 3d metals HSE06 missed the measured gap by 0.7 eV on average."}, "notes": ["Whether the gap is direct is judged in the zone of the magnetic cell, which is twice as large as the crystal's primitive cell and folds its bands.", "The remaining notes are on the crystal's structure and ground state.", "r²SCAN+U can choose the wrong magnetic order, or give one to a crystal that really has none."], "values": {"band_gap_eV": 4.76, "gap_type": "direct", "least_direct_gap_eV": 4.76, "sizes_of_the_largest_moments_within_atomic_spheres_μB": {"Ce": 0.98}}, "structure": {"cell": {"a": 5.627, "b": 21.083, "c": 7.963}, "sites": [["Cs", "4c", 0, 0.327, 0.25], ["Ce", "4c", 0, 0.0942, 0.25], ["Cl", "4a", 0, 0, 0], ["Cl", "4c", 0, 0.5911, 0.25], ["Cl", "8f", 0, 0.1835, 0.0097]], "relaxed_in": "r²SCAN+U (U = 1 eV on Ce)", "starting_structure": "a calculated one from the Alexandria database"}, "ground_state": {"method": "r²SCAN+U", "program": "dft", "energy_above_hull_meV_per_atom": 53, "band_gap_eV": 2.13, "magnetic_order": "antiferromagnetic"}, "run_times": {"this_property": ["HSE06 single point with band energies (24 atoms, 8 k-points, bands at 5 k-points, spin-polarised): 10 min on 32 vCPUs (Intel Xeon)."]}}